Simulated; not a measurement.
{"formula": "SrCu2GeS4", "space_group": "P3_221", "property": "point defect", "of": {"defect": "La on Sr's site"}, "method": {"name": "r²SCAN supercell at one k-point, searched from several starting structures in PBEsol, corrected for its size, and set against HSE06's band edges", "program": "VASP 6.6.1, with our DFT code for the band edges and the permittivity, and pydefect 0.10.1 for the correction", "known_error": "Twenty donors' levels were 0.15 eV from measured ones on average, but the seven deeper than 0.1 eV were 0.4 off and the worst 1.4; formation energies were 0.5 eV off for Schottky and Frenkel pairs, nearly all in halides, and a like calculation of neutral oxygen vacancies was 0.8 eV off."}, "notes": ["Charges from +1 to −1 were calculated, in a supercell of 72 atoms whose images lie 10.6 Å apart. There, at one mean-value k-point, away from Γ, VASP relaxed eleven defect structures with PBEsol, and then, with r²SCAN, the best at each charge that the defect held. A relaxation stops, often at its first step in the second functional, once it is predicted to gain under 4 meV more in the first or 8 meV in the second, and that gain is counted. One that runs out of steps may have up to 50 meV left. The size correction (after Kumagai and Oba) uses a static permittivity of 10.7 to 11.0 by axis.", "Where La has a partly filled d or f shell, its levels are less sure, since r²SCAN misplaces such a shell.", "This La has its usual valence at a charge of +1, so at −1 the last electrons may be trapped on the host's atoms beside it. Only the nearest neighbours are listed, so longer bonds may be left out.", "The remaining notes are on the crystal's structure and ground state.", "r²SCAN puts Cu's and Ag's filled d levels too high, so such a compound's gap is typically 0.6 to 1.1 eV too narrow, and can close."], "caution": "Some of these results are doubtful; see the notes after them.", "structure": {"cell": {"a": 6.138, "c": 15.208}, "sites": [["Sr", "3a", 0.4454, 0, "2/3"], ["Cu", "6c", 0.0752, 0.4237, 0.5782], ["Ge", "3b", 0.2854, 0, "1/6"], ["S", "6c", 0.0371, 0.5277, 0.948], ["S", "6c", 0.1022, 0.7674, 0.5022]], "relaxed_in": "r²SCAN", "starting_structure": "a measured one from the Crystallography Open Database"}, "values": {"host_band_gap_eV": 2.39, "stable_charges": null, "transition_levels": [{"charges": "+1/0", "above_valence_band_eV": null, "below_conduction_band_eV": null}], "formation_energy_with_fermi_level_at_valence_band_top_eV": {"+1": -0.39, "0": null}, "formation_energy_with_fermi_level_in_mid_gap_eV": 0.8, "growth_for_these_energies": {"favours_the_defect": "most", "chemical_potentials_from_elements_at_0_K_eV": {"La": -5.22, "Sr": -4.12}, "in_equilibrium_with": ["elemental Cu", "elemental Ge", "solid Cu₃GeS₄ from Alexandria", "solid La₃CuGeS₇ from the Materials Project"]}}, "ground_state": {"method": "r²SCAN", "program": "our DFT code", "energy_above_hull_meV_per_atom": 0, "magnetic_order": "none"}, "notes_on_the_results": {"notes": ["Aligned by the mean electrostatic potential, HSE06's valence-band top lies 0.65 eV below r²SCAN's, and its conduction-band bottom 0.19 eV above r²SCAN's, whose gap is 1.54 eV with the supercell's settings. Unless it is said below, a deep level stays put while those edges move, so its depth changes by that edge's shift.", "The level (+1/0) isn't settled: at a charge of 0, the search for a trapped electron found only one that has at most a quarter of its orbital on any one atom, and whose depth this method can't give. Such a carrier can still be a small polaron that one atom shares with its neighbours. By r²SCAN or r²SCAN+rVV10, with the self-interaction taken out, most that we examined had over two thirds of their orbital on seven atoms. Whatever that state's energy, the charges +1 and −1 cross 1.98 eV above the valence-band top and 0.41 eV below the conduction-band bottom, so the donor level is at least that deep.", "At a charge of +1, it has 8 S at 3.02 to 3.13 Å and 6 Cu at 3.38 to 3.77 Å, where Sr had 8 S at 3.11 to 3.20 Å and 6 Cu at 3.38 to 3.76 Å. At a charge of −1, it has 8 S at 2.66 to 3.26 Å and 6 Cu at 3.37 to 3.87 Å, where Sr had 8 S at 3.11 to 3.20 Å and 6 Cu at 3.38 to 3.76 Å.", "These further numbers aren't settled. A state at a charge of 0 isn't counted, since a carrier might trap itself more deeply. If it is counted, then by r²SCAN's own states, at +1, 0 and −1, the metastable (+1/0) lies 0.15 eV below the conduction-band bottom. A carrier in a wide orbital is counted from its band edge there, and moves with it from r²SCAN to HSE06. The energy of an electron in a wide orbital depends on the cell. At its one k-point, the perfect crystal's lowest empty level lies 0.27 eV above the conduction-band bottom. At a charge of 0 the search for a trapped electron found one that is bound by 0.47 eV, but only 22% of it lies on its leading atom. The distortion that traps the electron costs 0.49 eV, so that its light would peak at 1.43 eV.", "Whether a charge more negative than 0 is stable isn't known, since that turns on an energy that this method can't give.", "These numbers aren't settled, and are only for information. The charges that came out stable are +1 and −1. With the Fermi level at the valence-band top, the formation energy came out at 1.92 eV or less at a charge of 0 and 3.57 eV at −1. A bound isn't a run's energy, but that of the next charge with a weakly bound carrier added. Counted from the valence-band top, the runs put the level (+1/−1) at 1.98 eV.", "With the Fermi level less than 0.39 eV above the valence-band top its energy is below zero, so it would form until it had pushed the Fermi level back.", "The remaining notes are on the crystal's structure and ground state.", "The crystal's relaxation began in space group P3_2 with 24 atoms in the primitive cell, and ended within 0.03 Å of the higher symmetry of space group P3_221.", "An estimate puts this formula's other structure higher. It rests on a stored DFT result in ABINIT's r²SCAN, shifted by a fit to the scale of our DFT code's r²SCAN. Only the shift depends on a structure that a learned potential relaxed."]}, "run_times": {"this_property": ["Our DFT code, r²SCAN single point, 2 runs (24 atoms): 23 s (72 k-points) and 28 s (32 k-points) on 4 vCPUs.", "Our DFT code, HSE06 single point with band energies (24 atoms, 32 k-points, bands at 4 k-points): 4.4 min on 16 vCPUs (AMD EPYC).", "Our DFT code, r²SCAN single point with band energies (24 atoms, 50 k-points, bands at 4 k-points): 16 s on 16 vCPUs (AMD EPYC).", "Our DFT code, r²SCAN DFPT Γ-point phonons, permittivity and Born charges with their ground state (24 atoms, 36 k-points, further k-points of its own for the field's response): 4.0 min on 16 vCPUs (Intel Xeon).", "pydefect, finite-size charge corrections, 15 runs: 2 to 3 s each on 4 vCPUs, summing to 40 s.", "Its runs, timed or not, include those on the perfect crystal, and any on an element, but not those behind its hull of competing phases."]}}